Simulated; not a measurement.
{"formula": "SrMgIr2Ga2", "space_group": "P-3m1", "property": "Bader charges", "method": {"name": "r²SCAN, with Bader's analysis of the density", "program": "our DFT code", "known_error": "In our tests on over 100 crystals, our DFT code's and VASP's mean charges of an element differed by 0.01 e in the median, and by about 0.3 e at most, in perchlorates, where our DFT code's match a calculation with all the electrons."}, "notes": ["A Bader charge is not an oxidation state: in a salt it's usually smaller, and in an alloy it also counts how the atoms share the space.", "Our own script averages the atoms' charges, and gives any maximum of the density on a bond between two like atoms of a non-metal or metalloid to those atoms.", "Electrons between the atoms, as in an electride, count as an atom's unless the density has a maximum there.", "The values leave out spin–orbit coupling."], "values": {"mean_charges_e": {"Sr": 1.42, "Mg": 1.61, "Ir": -1.67, "Ga": 0.16}, "mean_basin_volumes_Å3": {"Sr": 19.7, "Mg": 5.3, "Ir": 28.7, "Ga": 17.6}}, "structure": {"cell": {"a": 4.309, "c": 7.313}, "sites": [["Sr", "1a", 0, 0, 0], ["Mg", "1b", 0, 0, 0.5], ["Ir", "2d", "1/3", "2/3", 0.3468], ["Ga", "2d", "1/3", "2/3", 0.7008]], "relaxed_in": "r²SCAN", "starting_structure": "a calculated one from the Alexandria database"}, "ground_state": {"method": "r²SCAN", "program": "our DFT code", "energy_above_hull_meV_per_atom": 23, "magnetic_order": "none"}, "run_times": {"this_property": ["Our DFT code, r²SCAN single point with Bader charges (6 atoms, 972 k-points): 18 s on 4 vCPUs (AMD EPYC)."]}}